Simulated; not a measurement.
{"formula": "BaCuCoF6", "space_group": "C2", "property": "relaxed structure and formation energy", "method": {"name": "r²SCAN+U (U = 2.3 eV on Co)", "program": "dft", "known_error": "On oxides and halides with a U in our tests, it missed measured formation enthalpies by 0.03 eV per atom and volumes by 1% on average. Its competing phases and elements may have used any of our builds. Put on one zero, their energies agreed within 0.13 meV per atom in nine of ten, but about one magnetic run in fifty ended in another state."}, "notes": ["The hull is built from a list of measured and predicted phases of these elements, in the same method. Most of those were relaxed by a learned potential and then loosely by DFT, which in a few left the potential's cell as it was.", "The energies of the metals with a U, and of O₂, F₂ and Cl₂, each have a shift that is fitted to measured formation enthalpies.", "In our tests on fluorides of Cr and Co, the method favoured the metal's higher valence by about 0.2 eV per metal atom, which bears on the energy above the hull.", "A label such as F1 counts that element's sites, in the structure's order.", "The formation energy is relative to bcc Ba, fcc Cu, Co's fitted energy and F₂'s fitted energy.", "Our list of phases has no other structure of this formula, so none was compared.", "Its gap is called direct or indirect in the zone of the magnetic cell, which is twice as large as the crystal's primitive cell and folds its bands.", "r²SCAN+U can choose the wrong magnetic order, or give one to a crystal that really has none."], "caution": "Some of these results are doubtful; see the notes after them.", "values": {"formation_energy_eV_per_atom": -2.781, "energy_above_hull_meV_per_atom": 41, "band_gap_eV": 1.59, "gap_is_direct": false, "least_direct_gap_eV": 1.61, "density_g_per_cm3": 4.43, "volume_Å3_per_atom": 15.58, "magnetic_order": "antiferromagnetic", "kind_of_order_is_decided_in_this_method": true, "net_moment_μB_per_formula_unit": 0.0, "dimensions_of_bonding": 3, "is_polar": true, "nearest_neighbours_Å": {"Cu–F": 1.91, "Co–F": 2.0, "Ba–F": 2.6}, "neighbours": {"Ba": "6 F (2 at 2.60, 2 at 2.61 and 2 at 2.62 Å) [BaF₆ octahedron, angles 83 to 107°; 2 more F at 3.47 Å]", "Cu": "6 F (2 at 1.91, 2 at 1.92 and 2 at 2.32 Å) [CuF₆ octahedron, uneven bonds, angles 79 to 95°]", "Co": "6 F (2 at 2.00, 2 at 2.07 and 2 at 2.08 Å) [CoF₆ octahedron, angles 76 to 108°]", "F1": "1 Cu at 1.91 Å, 1 Co at 2.08 Å (Cu–F–Co 101°) and 1 Ba at 2.61 Å", "F2": "1 Co at 2.00 Å, 1 Cu at 2.32 Å (Co–F–Cu 93°) and 1 Ba at 2.60 Å", "F3": "1 Cu at 1.92 Å, 1 Co at 2.07 Å (Cu–F–Co 103°) and 1 Ba at 2.62 Å"}, "shortest_distances_of_other_pairs_Å": {"Cu–Co": 3.07}, "lowest_mixture_of_other_formulas": [{"formula": "Ba6Cu11F34", "space_group": "P-1", "share_of_atoms": 0.515, "formation_energy_eV_per_atom": -2.703, "structure_is_from": "the Materials Project"}, {"formula": "Ba2Co3F10", "space_group": "C2/m", "share_of_atoms": 0.379, "formation_energy_eV_per_atom": -3.114, "structure_is_from": "Alexandria"}, {"formula": "CoF2", "space_group": "P4_2/mnm", "share_of_atoms": 0.106, "formation_energy_eV_per_atom": -2.363, "structure_is_from": "the Materials Project"}], "energy_above_that_mixture_meV_per_atom": 41}, "structure": {"cell": {"a": 5.585, "b": 8.995, "c": 5.589, "beta": 92.92}, "sites": [["Ba", "2a", 0, 0, 0], ["Cu", "2b", 0, 0.6809, 0.5], ["Co", "2b", 0, 0.3393, 0.5], ["F", "4c", 0.138, 0.5218, 0.688], ["F", "4c", 0.1752, 0.2085, 0.7382], ["F", "4c", 0.1843, 0.8271, 0.6789]], "relaxed_in": "r²SCAN+U (U = 2.3 eV on Co)", "before_relaxation": {"source": "a calculated one from the Alexandria database", "space_group": "C2", "cell": {"a": 5.679, "b": 9.131, "c": 5.623, "beta": 92.91}, "sites": [["Ba", "2a", 0, 0, 0], ["Cu", "2b", 0, 0.6792, 0.5], ["Co", "2b", 0, 0.3387, 0.5], ["F", "4c", 0.133, 0.5197, 0.6935], ["F", "4c", 0.1686, 0.2075, 0.737], ["F", "4c", 0.1843, 0.8263, 0.6787]]}}, "notes_on_the_results": {"notes": ["A learned potential took the relaxation's first steps, and DFT finished it. Its relaxation looked for no distortion of lower symmetry, except any that an order of spins or orbitals brings. A separate calculation of its harmonic phonons, in the same method, gave an imaginary mode. That may mean that the crystal would distort at 0 K, but in a metal or a magnet it can also be only an error of that calculation. These values are for the structure as given.", "Through its 6 F, Ba shares corners with 6 Cu and 6 Co. Through its 6 F, Cu shares edges with 3 Co, and corners with 6 Ba. Through its 6 F, Co shares edges with 3 Cu, and corners with 6 Ba.", "Occupations of the d shells' natural orbitals, out of 1 for each spin, with U = 2.3 eV on Co: Co, majority 1.00 × 5 and minority 1.00, 0.99, 0.09, 0.08, 0.03.", "The electrons with a U may settle in several states, and this is the lowest that a search found in this cell.", "The crystal has moments on Cu, which has no U, and in our tests on such compounds the gap in r²SCAN+U was typically a third of HSE06's."]}, "run_times": {"relaxation_and_ground_state": ["The learned potential PET-OMat, first guess at the structure, which DFT may not use (9 atoms): 9 s on 4 vCPUs (AMD EPYC).", "r²SCAN+U single point, 20 runs: from 10 s (9 atoms, 45 k-points, light settings) to 30 s (18 atoms, 24 k-points, spin-polarised, light settings) on 4 vCPUs (AMD EPYC), summing to 6.9 min.", "r²SCAN+U single point, 8 runs (spin-polarised): from 14 s (18 atoms, 32 k-points, light settings) to 32 s (18 atoms, 180 k-points) on 16 vCPUs (AMD EPYC), summing to 2.8 min.", "r²SCAN+U search for the lowest filling of the orbitals, 2 runs (spin-polarised, light settings): 18 s (18 atoms, 12 k-points) and 68 s (9 atoms, 3×3×3 k-mesh) on 4 vCPUs (AMD EPYC).", "r²SCAN+U relaxation, 2 runs (spin-polarised): 13 s (9 atoms, 60 k-points, 6 steps) and 48 s (18 atoms, 180 k-points, 5 steps) on 16 vCPUs (AMD EPYC).", "r²SCAN+U single point with band energies, 2 runs (18 atoms, 180 k-points, spin-polarised): 42 s (bands at 49 k-points) and 61 s (bands at 89 k-points) on 16 vCPUs (AMD EPYC).", "Together these used 2.0 vCPU-hours."]}}